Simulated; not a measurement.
{"formula": "CsRbNaSb", "space_group": "P-3m1", "property": "band gap", "method": {"name": "HSE06, without phonons or spin–orbit coupling, but for the values that name the coupling", "program": "dft", "known_error": "In our tests on 27 semiconductors to which it gave under 1 eV, HSE06 missed the measured gap by 0.2 eV on average."}, "notes": ["The change that spin–orbit coupling makes to the gap is from HSE06 made self-consistent with it.", "In our tests on 16 gaps under 4 eV, HSE06 with the coupling was 0.2 eV narrower than measured on average, and it can be 1 eV narrower in an ionic crystal."], "structure": {"cell": {"a": 5.722, "c": 11.974}, "sites": [["Cs", "2d", "1/3", "2/3", 0.0886], ["Rb", "2d", "1/3", "2/3", 0.4167], ["Na", "2c", 0, 0, 0.2646], ["Sb", "2d", "1/3", "2/3", 0.7398]], "relaxed_in": "r²SCAN+rVV10", "starting_structure": "a calculated one from the Open Quantum Materials Database"}, "values": {"band_gap_eV": 0.98, "gap_type": "direct", "valence_top_at": "Γ", "conduction_bottom_at": "Γ", "least_direct_gap_eV": 0.98, "band_gap_with_spin_orbit_eV": 0.8, "least_direct_gap_with_spin_orbit_eV": 0.8}, "ground_state": {"method": "r²SCAN+rVV10", "program": "dft", "energy_above_hull_meV_per_atom": 2, "band_gap_eV": 0.78, "band_gap_with_spin_orbit_eV": 0.63, "magnetic_order": "none"}, "run_times": {"this_property": ["HSE06 single point with band energies (8 atoms, 75 k-points, bands at 5 k-points): 30 s on 16 vCPUs (AMD EPYC).", "HSE06 single point (8 atoms, 18 k-points): 9 s on 16 vCPUs (AMD EPYC).", "HSE06+SOC single point (8 atoms, 18 k-points): 30 s on 16 vCPUs (AMD EPYC).", "Together these used 18 vCPU-minutes."]}}